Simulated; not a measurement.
{"formula": "CaRh2Ga5", "space_group": "Immm", "property": "plasma frequency and Fermi velocity", "method": {"name": "r²SCAN", "program": "The DFT code and BoltzTraP2 26.3.1", "known_error": "In our tests on 28 metals, its plasma frequencies missed the measured ones by 13% in the median and were mostly too high, most of all in the magnets Fe and FeSn, at 1.7 and 2.6 times the measured."}, "notes": ["BoltzTraP2 interpolated the bands from 250 irreducible k-points. The sums over the Fermi surface are at 300 K, without spin–orbit coupling. The plasma frequency is Drude's, unscreened. All electrons are taken to have one mean free path λ, which isn't calculated. Correlations that make electrons heavier are left out."], "structure": {"cell": {"a": 3.869, "b": 7.141, "c": 10.226}, "sites": [["Ca", "2a", 0, 0, 0], ["Rh", "4j", 0.5, 0, 0.2649], ["Ga", "2d", 0.5, 0, 0.5], ["Ga", "8l", 0, 0.2001, 0.3553]], "relaxed_in": "r²SCAN", "starting_structure": "a calculated one from the Alexandria database"}, "values": {"plasma_frequency_eV": 4.6, "rms_fermi_velocity_1e5_m_per_s": 6.2, "resistivity_times_mean_free_path_1e-16_ohm_m2": 15.1, "lowest_plasma_frequency_eV": 3.86, "highest_plasma_frequency_eV": 5.55, "resistivity_times_mean_free_path_along_best_axis_1e-16_ohm_m2": 10.7, "resistivity_times_mean_free_path_along_worst_axis_1e-16_ohm_m2": 21.0}, "ground_state": {"method": "r²SCAN", "program": "dft", "energy_above_hull_meV_per_atom": 80, "magnetic_order": "none"}, "notes_on_the_results": {"notes": ["The plasma frequency is 5.55 eV along a, 4.23 along c and 3.86 along b, with a root mean square of 4.60. On their own k-mesh, these sums have 0.37 states per eV and atom at the Fermi level.", "The resistivity times λ is 10.7 × 10⁻¹⁶ Ω m² along a, 17.4 along c and 21.0 along b, with a harmonic mean of 15.1."]}, "run_times": {"this_property": ["r²SCAN single point with band energies (8 atoms, 320 k-points, bands at 98 k-points): 16 s on 4 vCPUs (AMD EPYC).", "r²SCAN single point with band energies, 2 runs (8 atoms, 320 k-points): 7 s (bands at 250 k-points) and 14 s (bands at 320 k-points) on 16 vCPUs.", "BoltzTraP2, band interpolation and Boltzmann transport, 2 runs (8 atoms, 5 bands): 7 s (98 irreducible k-points) and 7 s (250 irreducible k-points) on 4 vCPUs (AMD EPYC).", "Together these used 7.6 vCPU-minutes."]}}